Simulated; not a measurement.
{"formula": "C12H10AgN5O3", "space_group": "P-1", "property": "relaxed structure and formation energy", "method": {"name": "r²SCAN+rVV10", "program": "dft", "known_error": "On molecular and organic crystals with hydrogen in our tests, none with a Hubbard U, it put 14 formation energies 0.1 eV per atom below their measured enthalpies, and made volumes 5% too small, on average. Its competing phases and elements may have used any of our builds. Put on one zero, their energies agreed within 0.13 meV per atom in nine of ten, but about one magnetic run in fifty ended in another state."}, "notes": ["The hull is built from a list of measured and predicted phases of these elements, in the same method. Most of those were relaxed by a learned potential and then loosely by DFT, which in a few left the potential's cell as it was.", "In our tests the cohesive energies of 22 transition metals missed by 0.4 eV per atom on average, and a compound carries its elements' errors in proportion.", "The formation energy leaves out zero-point energy, which matters with so much hydrogen.", "The cohesive energy is relative to free atoms, and not to free molecules.", "An organic compound can lie far above the hull and still keep, since its bonds change only over high barriers.", "The groups are judged by their atoms' distances, and leave out bonds to metals.", "A label such as C1 counts that element's sites, in the structure's order.", "The formation energy is relative to fcc Ag, graphite, O₂ molecules, N₂ molecules and H₂ molecules.", "Our list of phases has no other structure of this formula, so none was compared.", "r²SCAN+rVV10 puts Cu's and Ag's filled d levels too high, so such a compound's gap is typically 0.6 to 1.1 eV too narrow, and can close."], "caution": "Some of these results are doubtful; see the notes after them.", "values": {"formation_energy_eV_per_atom": -0.021, "energy_above_hull_meV_per_atom": 388, "cohesive_energy_eV_per_atom": 4.91, "band_gap_eV": 2.68, "gap_is_direct": false, "least_direct_gap_eV": 2.7, "density_g_per_cm3": 2.09, "volume_Å3_per_atom": 9.74, "magnetic_order": "none", "covalent_groups_of_non_metals_per_formula_unit": {"C12H10N4": 1, "NO3": 1}, "dimensions_of_bonding": 0, "is_polar": false, "nearest_neighbours_Å": {"C–H": 1.08, "O–N": 1.25, "N–N": 1.31, "C–N": 1.34, "Ag–N": 2.18}, "neighbours": {"Ag": "3 N (2 at 2.18 and 1 at 3.00 Å, the nearest two 153° apart) and 2 O at 2.55 and 2.84 Å [1 more O at 3.07 Å]", "C1, C4 and C8": "1 N at 1.34 to 1.37 Å and 2 C at 1.39 to 1.51 Å", "C2, C5, C6, C7, C10, C11 and C12": "1 H at 1.08 Å and 2 C at 1.38 to 1.41 Å (C–C–C 115 to 122°)", "C3": "2 H at 1.09 Å (109° apart), 1 N at 1.45 Å and 1 C at 1.51 Å (N–C–C 114°)", "C9": "1 H at 1.08 Å, 1 N at 1.34 Å and 1 C at 1.38 Å (N–C–C 122°)", "O1": "1 N at 1.27 Å and 2 Ag at 2.55 and 2.84 Å", "O2 and O3": "1 N at 1.25 Å", "N1": "1 N at 1.31 Å, 1 C at 1.37 Å (N–N–C 109°) and 1 Ag at 2.18 Å", "N2": "2 N at 1.31 and 1.34 Å (108° apart) and 1 Ag at 3.00 Å", "N3": "1 N at 1.34 Å and 2 C at 1.36 and 1.45 Å", "N4": "3 O (2 at 1.25 and 1 at 1.27 Å)", "N5": "2 C at 1.34 Å (119° apart) and 1 Ag at 2.18 Å", "H1, H2, H3, H4, H5, H6, H7, H8, H9 and H10": "1 C at 1.08 to 1.09 Å"}, "shortest_distances_of_other_pairs_Å": {"Ag–C": 3.04}, "lowest_mixture_of_other_formulas": [{"formula": "NH4CH2O2N", "space_group": "Ibam", "share_of_atoms": 0.532, "formation_energy_eV_per_atom": -0.731, "structure_is_from": "the Materials Project"}, {"formula": "C", "share_of_atoms": 0.323}, {"formula": "C3H6N6", "space_group": "P2_1/c", "share_of_atoms": 0.081, "formation_energy_eV_per_atom": -0.23}, {"formula": "N2", "space_group": "P4_2/mnm", "share_of_atoms": 0.032, "formation_energy_eV_per_atom": -0.047, "structure_is_from": "the Materials Project"}, {"formula": "Ag", "share_of_atoms": 0.032}], "energy_above_that_mixture_meV_per_atom": 388}, "structure": {"cell": {"a": 8.63, "b": 8.875, "c": 9.258, "alpha": 108.01, "beta": 101.3, "gamma": 108.62}, "sites": [["Ag", "2i", 0.105, 0.2717, 0.5102], ["C", "2i", 0.0983, 0.6785, 0.2409], ["C", "2i", 0.1287, 0.8364, 0.2261], ["C", "2i", 0.1464, 0.2752, 0.1632], ["C", "2i", 0.1694, 0.5669, 0.1661], ["C", "2i", 0.2317, 0.8746, 0.1346], ["C", "2i", 0.2755, 0.6059, 0.0751], ["C", "2i", 0.3052, 0.763, 0.0625], ["C", "2i", 0.3132, 0.293, 0.2694], ["C", "2i", 0.4453, 0.2524, 0.488], ["C", "2i", 0.4577, 0.3162, 0.2195], ["C", "2i", 0.4023, 0.7007, 0.6945], ["C", "2i", 0.4121, 0.7395, 0.5617], ["O", "2i", 0.1612, 0.0145, 0.6072], ["O", "2i", 0.2158, 1.0166, 0.8481], ["O", "2i", 0.3056, 0.2586, 0.8154], ["N", "2i", 0.0072, 0.6034, 0.324], ["N", "2i", 0.0171, 0.455, 0.3041], ["N", "2i", 0.1133, 0.4307, 0.2089], ["N", "2i", 0.2287, 0.0967, 0.7583], ["N", "2i", 0.3098, 0.2683, 0.4051], ["H", "2i", 0.0368, 0.1728, 0.1662], ["H", "2i", 0.0776, 0.9248, 0.287], ["H", "2i", 0.1487, 0.2415, 0.0401], ["H", "2i", 0.2587, 0.9931, 0.1156], ["H", "2i", 0.3305, 0.5193, 1.0187], ["H", "2i", 0.3897, 0.8051, 0.9975], ["H", "2i", 0.2893, 0.6901, 0.732], ["H", "2i", 0.3109, 0.7652, 0.4984], ["H", "2i", 0.4349, 0.2297, 0.595], ["H", "2i", 0.4536, 0.3367, 0.1096]], "relaxed_in": "r²SCAN+rVV10", "before_relaxation": {"source": "a measured one from the Crystallography Open Database", "space_group": "P-1", "cell": {"a": 8.914, "b": 9.02, "c": 9.505, "alpha": 109.9, "beta": 101.23, "gamma": 101.8}, "sites": [["Ag", "2i", 0.081, 0.2563, 0.496], ["C", "2i", 0.103, 0.6568, 0.24], ["C", "2i", 0.129, 0.8055, 0.2195], ["C", "2i", 0.1419, 0.2485, 0.1632], ["C", "2i", 0.1612, 0.5316, 0.1589], ["C", "2i", 0.2124, 0.8192, 0.1165], ["C", "2i", 0.2464, 0.5462, 0.0538], ["C", "2i", 0.2702, 0.6918, 0.0358], ["C", "2i", 0.2949, 0.2514, 0.2663], ["C", "2i", 0.4219, 0.2361, 0.493], ["C", "2i", 0.4301, 0.2524, 0.2167], ["C", "2i", 0.4358, 0.7575, 0.6906], ["C", "2i", 0.4417, 0.7687, 0.553], ["O", "2i", 0.1516, 0.008, 0.6066], ["O", "2i", 0.1834, 0.9868, 0.8272], ["O", "2i", 0.3073, 0.2081, 0.8131], ["N", "2i", 0.0264, 0.6043, 0.3333], ["N", "2i", 0.0337, 0.4551, 0.3137], ["N", "2i", 0.1143, 0.4106, 0.2087], ["N", "2i", 0.2153, 0.0674, 0.7499], ["N", "2i", 0.2906, 0.2452, 0.4039], ["H", "2i", 0.0528, 0.1702, 0.1684], ["H", "2i", 0.0914, 0.8903, 0.2733], ["H", "2i", 0.146, 0.2112, 0.0559], ["H", "2i", 0.2316, 0.9159, 0.0991], ["H", "2i", 0.2846, 0.4621, 0.9994], ["H", "2i", 0.3271, 0.7076, 0.9672], ["H", "2i", 0.3431, 0.7566, 0.7218], ["H", "2i", 0.3541, 0.7794, 0.4902], ["H", "2i", 0.4206, 0.2328, 0.5895], ["H", "2i", 0.4309, 0.2596, 0.1215]]}}, "measured": ["Measured at an unlisted temperature: a = 8.914 Å, b = 9.020 Å, c = 9.505 Å, α = 109.90°, β = 101.23° and γ = 101.80° (Wang et al., Acta Crystallographica E, 2006; COD 2209176). The relaxed volume is 10.4% smaller. In the measured cell, the relaxed fractional coordinates put the farthest atom 0.86 Å from its measured place."], "notes_on_the_results": {"notes": ["DFT reaches this structure both by itself and after a learned potential has taken the relaxation's first steps. No distortion of lower symmetry was looked for, except any that an order of spins or orbitals brings, so the crystal may be unstable against one.", "The crystal's relaxation moved far from the starting structure.", "Its volume ends 10% smaller than in the measured structure from which it began. The calculation leaves out thermal and zero-point expansion.", "The strongest bonds, judged by their lengths, form separate Ag₂C₂₄O₆N₁₀H₂₀ groups, and the shortest contact between those is H–H at 2.21 Å. Between atoms other than H it is Ag–O at 2.84 Å.", "No moments survive from a start with parallel spins.", "The band gap is indirect, from the zone-boundary point k = (0.5, −0.5, 0) to the zone-boundary point k = (0, 0.5, −0.5). The least direct gap lies at a point near k = (0.23, −0.32, 0.3). Here k is in the reciprocal axes of the conventional cell."]}, "run_times": {"relaxation_and_ground_state": ["The learned potential PET-MAD, first guess at the structure, which DFT may not use (62 atoms): 65 s on 4 vCPUs (AMD EPYC).", "r²SCAN+rVV10 single point, 2 runs (62 atoms, 18 k-points, spin-polarised): 19 to 20 s each on 16 vCPUs (Intel Xeon).", "r²SCAN+rVV10 relaxation, 5 runs (62 atoms): from 18 s (18 k-points, 2 steps) to 1.9 min (18 k-points, 24 steps) on 16 vCPUs (Intel Xeon), summing to 3.9 min.", "r²SCAN+rVV10 single point with band energies, 2 runs (62 atoms, 3×3×3 k-mesh): 35 s (bands at 81 k-points) and 43 s (bands at 76 k-points) on 16 vCPUs (Intel Xeon).", "Together these used 98 vCPU-minutes."]}}